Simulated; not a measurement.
{"capacitor": "A film of wurtzite Al₀.₆₇Sc₀.₃₃N (0001), 8 cation planes thick, at the polar bulk's lattice, between Rh(110) electrodes", "model": "It's a periodic stack at 0 K, which starts as one domain with abrupt, coherent interfaces, though the search may move their outermost anions. One slab of the electrode joins the film's top to the next image's bottom, which shorts the capacitor. The cell's area is 82.9 Å², each plane has 9 of the film's cations, and the electrodes are strained onto it. The alloy is one ordered arrangement, with the same composition in every layer, and its rarer cations in zigzag chains of neighbours across the film, so its gap can differ from a random alloy's. Unless a change is named, the film starts stoichiometric, in whole bilayers. Polarisation is counted from the flat, layered form's, so it points to the metal-polar face.", "method": "Plane-wave PAW DFT in VASP 6.6.1 at 520 eV, with 3 irreducible k-points, Gaussian smearing of 0.15 eV and no spin. For each face the learned potential PET-MAD proposed structures, from a basin-hopping search of the registry and the outermost atoms' places, at one orientation of the electrode. Where it found several low ones, they were ranked by three DFT steps each, in a film of 6 cation planes whose middle was held as in the bulk. The whole stack's atoms and its third cell vector were then relaxed in r²SCAN+rVV10, with PET-MAD proposing the steps. Every other method is a single point on that structure. A barrier is the distance from the Fermi level to the film's band edge, extrapolated to its outermost cations along the straight line of the electrostatic potential at its middle's atoms, whose slope is the field. In a polar (001) fluorite that line is fitted with a tail from each face, which falls to 31% a plane, so its field is the one that the middle would have without the faces' distortions. r²SCAN+rVV10's edges are those of a crystal that repeats the film's middle, on a Γ-centred mesh and without spin–orbit coupling. Each other method's edges are those, moved by its difference from r²SCAN+rVV10 in the bulk. r²SCAN+rVV10, PBEsol, LDA and RPBE, whose gaps are too small, are each self-consistent in the whole stack, as is TASK, whose gap is wider. The values with HSE06's edges keep r²SCAN+rVV10's potential and Fermi level in the stack. The polarisation is the Berry phase of the crystal that repeats the middle, and the displacement field adds the electrons' response to the film's field, by PBEsol's optical permittivity. A layer's offset is null where it lacks a fifth or more of the bulk's anions. A contact is a pair within 1.2 times the sum of its covalent radii, and isn't a bond where anions lie between two metals.", "known_errors": "These ideal interfaces miss our marks against measured ones, which are rough, oxidised and full of defects. Our 52 barriers with HSE06's edges are a mean of 0.6 eV (28%) off, counting three that we couldn't calculate as wholly wrong, and their changes between electrodes 0.47 eV (94%), with 71% of signs right. In GaN the Fermi level always came out too near the valence band, by up to 1.2 eV. In our own tests, HSE06 in the whole stack differed from its edges alone by a mean of 0.15 eV, and by up to 0.7 (25%). An electrode twice as thick moved two stacks' barriers by up to 0.07 eV (3%), and Quantum ESPRESSO matched VASP's PBEsol barriers to a mean of 0.01 eV (under 1%). The barriers' changes on switching also miss our mark. Eight are a mean of 0.7 eV (130%) from measured ones, which is worse than guessing no change. SrRuO₃'s screening length on BaTiO₃ is 2.1 and 3.4 times two measured ones. An electrode twice as thick moved two stacks' changes by 0.05 eV (14 and 10%). Faces of nearly the same energy can have very different barriers, and the search can miss a lower one. Between HfO₂, Hf₀.₅Zr₀.₅O₂ and ZrO₂ on one electrode, beyond the usual shift between those films, 30% of the barriers differed by over 0.25 eV (14% of their mean), and the worst by 2.5 eV, which can reverse the change on switching. So such a difference may come from the face that was found, and not from the film or electrode.", "numerical_checks": "The relaxation took 5 DFT points, and left a largest force of 0.020 eV/Å. A single point with spin, repeated with a tighter tolerance as it hadn't settled, kept some moments, but changed the energy by under 0.005 eV a cell, which is too little to tell whether the stack is magnetic. A finer k-mesh moves PBEsol's barriers by up to 0.004 eV (0.2% of its gap), and the voltage across the film from -0.829 to -0.832 V (by 0%).", "doubts": ["The electrode is strained by up to 5.0%."], "the_film's_bulk": {"lattice": "stress-free", "atoms_in_its_cell": 12, "that_cell's_r²SCAN+rVV10_edges_A": [5.636, 5.657, 4.96], "angles_deg": [90.0, 90.0, 119.9], "gaps_eV": {"r²SCAN+rVV10": 3.28, "PBEsol": 2.8, "LDA": 2.75, "RPBE": 2.94, "TASK": 3.93, "HSE06": 4.2}, "the_polar_phase's_r²SCAN+rVV10_polarisation_across_the_film_uC_per_cm2": 106.3, "its_PBEsol_optical_permittivity": 5.7}, "the_electrodes": {"crystal": "fcc Rh", "face": "Rh(110)", "r²SCAN+rVV10_bulk_a_b_c_A": [3.795, 3.795, 3.795], "principal_strains_to_fit_the_film_percent": [5.0, -3.1], "atomic_planes": 7, "atoms_in_its_first_plane": {"Rh": 8}}, "on_switching": {"about": "The downward state is the upward one inverted. Each polarity has its own lowest interfaces, so these include any change in their bonding or registry, which a real electrode may not follow. The effective screening length is ε₀ times the barrier's change over the displacement field's, and is negative where that bonding outweighs the imperfect screening.", "either_electrode": {"electron_barrier_with_the_polarisation_pointing_away_less_towards_it_eV": {"r²SCAN+rVV10": 0.94, "PBEsol": 0.83, "LDA": 0.83, "RPBE": 0.86, "TASK": 1.02, "the_methods_agree_in_sign": "yes", "PBEsol_on_a_finer_k-mesh": 0.83}, "r²SCAN+rVV10_effective_screening_length_A": 0.043}}, "polarised_upwards": {"outcome": "It stays polar, with 94% of the bulk's polarisation across its middle.", "between_the_outermost_cation_planes_A": 17.25, "barriers_at_the_bottom_and_top_eV": {"HSE06's edges on r²SCAN+rVV10's line-up": {"for_electrons": [2.27, 1.33], "for_holes": [1.69, 2.63]}, "r²SCAN+rVV10": {"for_electrons": [1.93, 0.99], "for_holes": [1.11, 2.06]}, "PBEsol": {"for_electrons": [1.59, 0.77], "for_holes": [0.96, 1.79]}, "LDA": {"for_electrons": [1.56, 0.73], "for_holes": [0.95, 1.78]}, "RPBE": {"for_electrons": [1.71, 0.85], "for_holes": [1.0, 1.85]}, "TASK": {"for_electrons": [2.4, 1.38], "for_holes": [1.29, 2.31]}, "PBEsol_on_a_finer_k-mesh": {"for_electrons": [1.6, 0.77], "for_holes": [0.96, 1.79]}}, "upward_field_in_the_film_MV_per_cm": {"r²SCAN+rVV10": -5.5, "PBEsol": -4.8, "LDA": -4.8, "RPBE": -5.0, "TASK": -5.9}, "r²SCAN+rVV10_in_the_middle": {"upward_polarisation_of_its_structure_at_no_field_uC_per_cm2": 99.8, "upward_displacement_field_uC_per_cm2": 97.0, "strain_across_the_film_percent": -0.6}, "r²SCAN+rVV10_cation_planes_from_the_bottom": {"height_A": [0.0, 2.46, 4.93, 7.39, 9.85, 12.32, 14.78, 17.25], "cations'_offset_above_their_layer's_anions_A": [0.42, 0.47, 0.47, 0.47, 0.47, 0.47, 0.46, 0.49], "that_offset_in_the_bulk_A": [0.5, 0.5, 0.5, 0.5, 0.5, 0.5, 0.5, 0.5], "states_at_the_Fermi_level_per_eV_and_cation": [0.039, 0.0054, 0.00051, 0.00013, 0.00016, 0.001, 0.0083, 0.035], "cations'_mean_Bader_charge_e": [2.21, 2.23, 2.23, 2.23, 2.23, 2.23, 2.23, 2.14]}, "r²SCAN+rVV10_interfaces": {"bottom": {"outermost_cations_to_the_electrode's_first_plane_A": 2.38, "that_plane's_buckling_A": 0.12, "outermost_non-metals'_heights_beyond_those_cations_A": {"N": [0.03, 0.25, 0.27, 0.44, 0.45, 0.53, 0.58, 0.59, 0.63]}, "contacts_from_the_film_to_the_electrode": [{"pair": "N–Rh", "per_nm2": 9.6, "shortest_and_mean_A": [1.99, 2.08]}, {"pair": "Sc–Rh", "per_nm2": 10.9, "shortest_and_mean_A": [2.69, 3.11]}, {"pair": "Al–Rh", "per_nm2": 12.1, "shortest_and_mean_A": [2.71, 2.95]}], "Bader_charge_of_the_electrode's_nearer_half_e_per_nm2": 1.08, "outermost_non-metals'_mean_Bader_charges_e": {"N": -1.89}, "search": "PET-MAD relaxed 192 structures, and DFT tried 3. In J/m² over the chosen one they had 0.00, 0.03, 0.28 in r²SCAN+rVV10, roughly, and 0.00, 0.02, 0.30 on PET-MAD."}, "top": {"outermost_cations_to_the_electrode's_first_plane_A": 1.9, "that_plane's_buckling_A": 0.16, "outermost_non-metals'_heights_beyond_those_cations_A": {"N": [-0.66, -0.61, -0.58, -0.48, -0.47, -0.46, -0.41, -0.4, -0.39]}, "contacts_from_the_film_to_the_electrode": [{"pair": "N–Rh", "per_nm2": 7.2, "shortest_and_mean_A": [2.28, 2.38]}, {"pair": "Al–Rh", "per_nm2": 22.9, "shortest_and_mean_A": [2.41, 2.76]}, {"pair": "Sc–Rh", "per_nm2": 14.5, "shortest_and_mean_A": [2.52, 3.0]}], "Bader_charge_of_the_electrode's_nearer_half_e_per_nm2": -4.55, "outermost_non-metals'_mean_Bader_charges_e": {"N": -2.14}, "search": "Of 192 structures relaxed on PET-MAD, no other was distinct and low enough to try in DFT."}}, "r²SCAN+rVV10_structure": {"formula": "Sc24N72Al48Rh56", "cell_A": [[5.636, 0.0, 0.0], [-2.818, 14.715, 0.0], [1.377, -1.025, 29.486]], "only_these_atoms_are_printed": "those from 0.7 Å inside the outermost cations' planes to 3.7 Å outside", "atoms_x_y_z_A": "Rh 0.25 7.44 -3.69; Rh 3.08 7.38 -3.68; Rh 3.07 3.72 -3.68; Rh 0.26 3.73 -3.68; Rh 0.27 0.04 -3.66; Rh 1.68 12.92 -2.44; Rh 4.48 1.84 -2.43; Rh 1.68 5.68 -2.40; Rh -1.17 9.18 -2.39; Rh 1.65 1.94 -2.37; Rh 1.73 9.33 -2.35; Rh -1.16 12.85 -2.35; Rh 4.54 5.52 -2.32; N -1.09 11.66 -0.63; N 1.70 2.97 -0.59; N -1.01 8.11 -0.58; N 1.81 6.56 -0.53; N 1.73 12.88 -0.45; N 4.52 1.80 -0.44; N 2.01 9.74 -0.27; N -0.82 4.93 -0.25; Sc 2.74 14.70 -0.12; Sc 2.75 4.75 -0.06; Sc -0.06 9.90 -0.04; N -0.86 14.67 -0.03; Al 2.84 8.05 -0.02; Al 0.02 6.62 -0.01; Al 2.81 11.43 0.01; Al -0.03 3.24 0.02; Al -0.03 13.03 0.11; Al 2.77 1.61 0.12; N -0.18 9.76 16.59; N 0.11 6.71 16.64; N 0.07 3.12 16.67; N 0.11 12.81 16.77; N 2.88 11.58 16.77; N 2.85 8.02 16.79; N 2.84 1.75 16.84; N 5.43 0.03 16.85; N 2.62 4.87 16.86; Sc -0.89 4.95 17.04; Al -0.94 8.16 17.09; Al -0.96 11.31 17.14; Sc -0.95 14.56 17.15; Al 4.66 1.73 17.23; Al 1.86 13.10 17.37; Sc 1.76 9.83 17.38; Al 1.80 6.52 17.41; Al 1.78 3.20 17.42; Rh 2.97 4.65 19.10; Rh 3.04 11.84 19.10; Rh 3.03 8.11 19.11; Rh 3.00 1.00 19.13; Rh 0.16 0.75 19.13; Rh 0.24 11.98 19.14; Rh 0.26 8.12 19.24; Rh 0.24 4.59 19.26; Rh 1.61 10.03 20.39; Rh 1.58 2.72 20.42; Rh -1.13 10.02 20.43; Rh 1.62 13.75 20.44; Rh -1.16 13.74 20.44; Rh 4.50 2.75 20.45; Rh 1.60 6.37 20.54; Rh -1.16 6.36 20.55"}}, "run_times": ["r²SCAN+rVV10 relaxation of the film's bulk crystal in VASP (12 atoms): 1,844 s on 32 vCPUs (AMD EPYC).", "r²SCAN+rVV10, PBEsol, LDA, RPBE, TASK band edges of the film's bulk crystal in VASP (12 atoms): 82 s on 32 vCPUs (Intel Xeon).", "HSE06 band edges of the film's bulk crystal in VASP (12 atoms): 927 s on 32 vCPUs (AMD EPYC).", "r²SCAN+rVV10 Berry phases and PBEsol optical permittivity of the film's bulk crystal in VASP (12 atoms): 672 s on 32 vCPUs (AMD EPYC).", "r²SCAN+rVV10 relaxation of an electrode's bulk crystal in VASP (4 atoms): 387 s on 16 vCPUs (AMD EPYC).", "search for an interface's structure with the learned potential PET-MAD, 2 runs (128 atoms): 603 to 781 s each on 32 vCPUs (AMD EPYC).", "first relaxation of a capacitor with the learned potential PET-MAD, 4 runs (164 to 200 atoms): 28 to 40 s each on 8 vCPUs (AMD EPYC).", "r²SCAN+rVV10 relaxation of a capacitor in VASP, with steps from PET-MAD, 4 runs (164 to 200 atoms): 3,172 to 5,364 s each on 32 vCPUs (AMD EPYC, Intel Xeon).", "r²SCAN+rVV10 single point of a capacitor in VASP, with Bader charges by critic2 (200 atoms): 2,700 s on 32 vCPUs (AMD EPYC).", "PBEsol, LDA, RPBE single points of a capacitor in VASP (200 atoms): 2,353 s on 32 vCPUs (AMD EPYC).", "PBEsol single point of a capacitor in VASP (200 atoms): 2,643 s on 32 vCPUs (AMD EPYC).", "r²SCAN+rVV10 single point of a capacitor with spin in VASP (200 atoms): 5,548 s on 32 vCPUs (AMD EPYC).", "tighter r²SCAN+rVV10 single point of a capacitor with spin in VASP (200 atoms): 16,915 s on 32 vCPUs (Intel Xeon).", "TASK single point of a capacitor in VASP (200 atoms): 1,622 s on 32 vCPUs (Intel Xeon).", "r²SCAN+rVV10 band edges and Berry phase of a crystal that repeats the film's middle in VASP (12 atoms): 93 s on 32 vCPUs (AMD EPYC)."]}